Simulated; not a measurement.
{"formula": "AgPdAs2O7", "space_group": "C2", "property": "electric field gradients and quadrupole couplings", "method": {"name": "r²SCAN", "program": "dft", "known_error": "In our tests on 74 crystals, none a known magnet or with a U, 83 quadrupole couplings lay typically 10% from the measured ones, but small ones can be far off, and in four salts with nearly degenerate d orbitals Fe's Mössbauer splittings were mostly 1.6 to 3 times too large."}, "notes": ["The gradients are for atoms at rest. Vzz is the tensor's principal value of largest size. A coupling is the size of eQVzz/h, for the isotope's tabulated quadrupole moment Q (Stone, IAEA, INDC(NDS)-0833, 2021). A site's number counts its element's sites in the structure's order.", "The gradients are those of the magnetic state, whose order, uneven filling of the orbitals or slight distortion can give a site a gradient or an asymmetry that the structure's symmetry forbids. Where it makes a site's atoms differ, the largest is given. An NQR line leaves out the hyperfine field of that order, which would split it.", "The remaining notes are on the crystal's structure and ground state.", "r²SCAN can choose the wrong magnetic order, or give one to a crystal that really has none."], "caution": "Some of these results are doubtful; see the notes after them.", "values": {"sites": {"Ag": {"Vzz_1e21_V_per_m2": -6.33, "asymmetry": 0.9}, "Pd": {"Vzz_1e21_V_per_m2": null}, "As": {"Vzz_1e21_V_per_m2": 12.2, "asymmetry": 0.6, "Vzz_axis": "towards a neighbouring O", "isotope": "75As", "quadrupole_coupling_size_MHz": 91.9, "highest_NQR_line_MHz": 48.7}, "O1": {"Vzz_1e21_V_per_m2": 15.2, "asymmetry": 0.46, "isotope": "17O", "quadrupole_coupling_size_MHz": 9.44, "highest_NQR_line_MHz": 2.72}, "O2": {"Vzz_1e21_V_per_m2": 14.0, "asymmetry": 0.69, "isotope": "17O", "quadrupole_coupling_size_MHz": 8.67, "highest_NQR_line_MHz": 2.41}, "O3": {"Vzz_1e21_V_per_m2": 15.8, "asymmetry": 0.41, "isotope": "17O", "quadrupole_coupling_size_MHz": 9.75, "highest_NQR_line_MHz": 2.84}, "O4": {"Vzz_1e21_V_per_m2": -13.6, "asymmetry": 0.91, "isotope": "17O", "quadrupole_coupling_size_MHz": 8.45, "highest_NQR_line_MHz": 2.27}}}, "structure": {"cell": {"a": 6.909, "b": 8.795, "c": 4.739, "beta": 98.82}, "sites": [["Ag", "2a", 0, 0, 0], ["Pd", "2a", 0, 0.6092, 0], ["As", "4c", 0.222, 0.272, 0.417], ["O", "2b", 0, 0.1992, 0.5], ["O", "4c", 0.1263, 0.7872, 0.2697], ["O", "4c", 0.1935, 0.4344, 0.2375], ["O", "4c", 0.2256, 0.6163, 0.7777]], "relaxed_in": "r²SCAN", "starting_structure": "a calculated one from the Open Quantum Materials Database"}, "ground_state": {"method": "r²SCAN", "program": "dft", "energy_above_hull_meV_per_atom": 60, "magnetic_order": "antiferromagnetic"}, "notes_on_the_results": {"notes": ["In 10²¹ V/m², Vzz comes out as +7.22 (asymmetry 0.11) at Pd. That isn't given as a value, since it's what is left of large parts that cancel, on which our codes have disagreed.", "By Löwdin's projections, As's p orbital along the axis of Vzz holds 0.66 electrons, and the two across it 0.66 each on average. These counts move charge from anions to cations, so they compare only between sites with like neighbours, and to about 0.03 electron. In our tests an imbalance of under 0.2 electron followed the gradient poorly.", "Where the asymmetry is near 1, Vzz's sign and axis say little.", "The remaining notes are on the crystal's structure and ground state.", "Without a U, the gap in r²SCAN of a compound with moments on an open d shell can be several times too narrow."]}, "run_times": {"this_property": ["r²SCAN single point with electric field gradients (22 atoms, 360 k-points, spin-polarised): 2.5 min on 16 vCPUs (AMD EPYC).", "r²SCAN single point (22 atoms, 360 k-points, spin-polarised): 3.2 min on 16 vCPUs (AMD EPYC).", "Together these used 92 vCPU-minutes."]}}